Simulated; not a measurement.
{"formula": "C14H17IO3", "space_group": "P-1", "property": "Bader charges", "method": {"name": "r²SCAN+rVV10, with Bader's analysis of the density", "program": "our DFT code", "known_error": "In our tests on over 100 crystals, our DFT code's and VASP's mean charges of an element differed by 0.01 e in the median, and by about 0.3 e at most, in perchlorates, where our DFT code's match a calculation with all the electrons."}, "notes": ["Sites are numbered by element in the order of the structure's list, and are given only where an element's atoms differ by 0.05 e or more.", "A Bader charge is not an oxidation state: in a salt it's usually smaller, and in an alloy it also counts how the atoms share the space.", "Our own script averages the atoms' charges, and gives any maximum of the density on a bond between two like atoms of a non-metal or metalloid to those atoms.", "The values leave out spin–orbit coupling.", "The remaining notes are on the crystal's structure and ground state.", "In a crystal of molecules, the gap in r²SCAN+rVV10 was typically 35 to 45% narrower than by G₀W₀ in our tests."], "structure": {"cell": {"a": 8.299, "b": 8.906, "c": 10.373, "alpha": 77.6, "beta": 65.44, "gamma": 82.75}, "sites": [["C", "2i", 0.0001, 0.1862, 0.3795], ["C", "2i", 0.0667, 0.2687, 0.7981], ["C", "2i", 0.0867, 0.3434, 0.6605], ["C", "2i", 0.1471, 0.3137, 0.1227], ["C", "2i", 0.1599, 0.1307, 0.8188], ["C", "2i", 0.1796, 0.2142, 0.2503], ["C", "2i", 0.2029, 0.2792, 0.5423], ["C", "2i", 0.2549, 0.0558, 0.2132], ["C", "2i", 0.2738, 0.0681, 0.6993], ["C", "2i", 0.2972, 0.1416, 0.5604], ["C", "2i", 0.3027, 0.294, 0.2885], ["C", "2i", 0.3649, 0.814, 0.2933], ["C", "2i", 0.4191, 0.7328, 0.9349], ["C", "2i", 0.4741, 0.3172, 0.2057], ["H", "2i", 0.0228, 0.6811, 0.1097], ["H", "2i", 0.0162, 0.1227, 0.4757], ["H", "2i", 0.0124, 0.449, 0.6425], ["H", "2i", 0.0813, 0.8793, 0.6466], ["H", "2i", 0.07, 0.7044, 0.5973], ["H", "2i", 0.0507, 0.2606, 0.1021], ["H", "2i", 0.093, 0.4269, 0.1483], ["H", "2i", 0.1463, 0.0745, 0.9261], ["H", "2i", 0.2678, 0.3282, 0.0246], ["H", "2i", 0.2622, 0.7542, 0.2871], ["H", "2i", 0.2981, 0.7971, 0.9348], ["H", "2i", 0.3477, 0.9608, 0.7132], ["H", "2i", 0.3845, 0.0917, 0.4677], ["H", "2i", 0.3935, 0.7603, 0.3863], ["H", "2i", 0.3784, 0.633, 0.0222], ["H", "2i", 0.4851, 0.8157, 0.1949], ["H", "2i", 0.4912, 0.8066, 0.9618], ["O", "2i", 0.2182, 0.3616, 0.4093], ["O", "2i", 0.2626, 0.0104, 0.1088], ["O", "2i", 0.3035, 0.9693, 0.3144], ["I", "2i", 0.3833, 0.5597, 0.7259]], "relaxed_in": "r²SCAN+rVV10", "starting_structure": "a measured one from the Crystallography Open Database"}, "values": {"mean_charges_e": {"C": 0.19, "H": 0.05, "O": -1.19, "I": 0.11}, "charges_of_unlike_sites_e": {"C1": -0.02, "C2": -0.04, "C3": -0.03, "C4": -0.01, "C5": -0.03, "C6": 0.07, "C7": 0.44, "C8": 1.64, "C9": -0.04, "C10": -0.02, "C11": 0.51, "C12": 0.41, "C13": 0.01, "C14": -0.23, "H1": 0.04, "H2": 0.03, "H3": 0.07, "H4": 0.03, "H5": 0.02, "H6": 0.03, "H7": 0.01, "H8": 0.09, "H9": 0.03, "H10": 0.06, "H11": 0.05, "H12": 0.04, "H13": 0.08, "H14": 0.06, "H15": 0.04, "H16": 0.06, "H17": 0.06, "O1": -1.19, "O2": -1.23, "O3": -1.16}, "mean_basin_volumes_Å3": {"C": 9.5, "H": 6.6, "O": 14.9, "I": 46.3}}, "ground_state": {"method": "r²SCAN+rVV10", "program": "our DFT code", "energy_above_hull_meV_per_atom": 197, "magnetic_order": "none"}, "run_times": {"this_property": ["Our DFT code, r²SCAN+rVV10 single point with Bader charges (70 atoms, 72 k-points): 73 s on 16 vCPUs (Intel Xeon)."]}}